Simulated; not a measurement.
{"formula": "MoSeS", "space_group": "R3m", "property": "point defect", "of": {"defect": "Se vacancy"}, "method": {"name": "DD-RSH-CAM supercell at one k-point, with the atoms held where r²SCAN+rVV10 left them after a search in PBEsol, and corrected for its size", "program": "VASP 6.6.1, with our DFT code for the band gap and the permittivities, and pydefect 0.10.1 for the correction", "known_error": "Seven anion vacancies' levels were 0.2 eV from measured ones on average."}, "notes": ["Charges from +2 to −4 were calculated, in a supercell of 48 atoms whose images lie 9.8 Å apart. There, at one mean-value k-point, away from Γ, VASP relaxed 14 defect structures with PBEsol, and then, with r²SCAN+rVV10, the best at each charge that the defect held. A relaxation stops, often at its first step in the second functional, once it is predicted to gain under 4 meV more in the first or 8 meV in the second, and that gain is counted. One that runs out of steps may have up to 50 meV left. The size correction (after Kumagai and Oba) uses a static permittivity of 6.6 to 16.0 by axis.", "VASP then ran DD-RSH-CAM on three of the defect's structures and on the perfect cell, with the atoms held. Those are the states that were stable in r²SCAN or might become so, and the hybrid hasn't tested any other charge. The valence-band top is the perfect cell's highest level, moved by r²SCAN's step from its k-point to the true top, and the gap of 1.3 eV is DD-RSH-CAM's by our DFT code. DD-RSH-CAM's share of exact exchange falls from 100% at short range to 8% at long range, which is the inverse of the crystal's electronic permittivity, and is half way between at 0.4 Å. Where a band edge is made of d levels whose shell isn't full, DD-RSH-CAM's gap can be far too wide: by 1 to 3 eV in the monoxides from MnO to NiO (Liu et al., 2020, J. Phys.: Condens. Matter 32, 015502). In our tests it is 0.7 eV too wide in TiO₂, whose shell is empty, and in LiCoO₂, whose cobalt has no moment, it is 6.5 eV where HSE06 gives 4.2.", "Each charge's spin was chosen in PBEsol, at a k-point that splits degenerate levels, so a higher one may be the true one."], "caution": "Some of these results are doubtful; see the notes after them.", "values": {"host_band_gap_eV": 1.35, "stable_charges": [0, -1, -2], "transition_levels": [{"charges": "0/-1", "above_valence_band_eV": 0.65, "below_conduction_band_eV": 0.69}, {"charges": "-1/-2", "above_valence_band_eV": 1.08, "below_conduction_band_eV": 0.27}]}, "structure": {"cell": {"a": 3.241, "c": 19.07}, "sites": [["Mo", "3a", 0, 0, 0], ["Se", "3a", 0, 0, 0.2447], ["S", "3a", 0, 0, 0.4131]], "relaxed_in": "r²SCAN+rVV10", "starting_structure": "a calculated one from the Open Quantum Materials Database"}, "ground_state": {"method": "r²SCAN+rVV10", "program": "our DFT code", "energy_above_hull_meV_per_atom": 7, "magnetic_order": "none"}, "notes_on_the_results": {"notes": ["As the Fermi level rises through the gap, the defect's charge goes from 0 to −1, then −2. (0/−1) lies 0.65 eV above the valence-band top and 0.69 eV below the conduction-band bottom. (−1/−2) lies 1.08 eV above the valence-band top and 0.27 eV below the conduction-band bottom. No positive state was found to be stable in the gap.", "Counting from the valence-band top, the study from r²SCAN+rVV10's energies, in HSE06's gap of 1.4 eV, has (0/−1) at 0.76 eV; (−1/−2) at 1.23 eV. That puts (0/−1) 0.61 eV and (−1/−2) 0.15 eV below HSE06's conduction-band bottom.", "At a charge of 0, its 3 nearest Mo (at first 2.52 Å away) move by under 0.05 Å on average. At a charge of −1, with one unpaired electron and 76% of the atoms' spin on three Mo, its 3 nearest Mo (at first 2.52 Å away) move by under 0.05 Å on average. At a charge of −2, with two unpaired electrons and 72% of the atoms' spin on three Mo, its 3 nearest Mo (at first 2.52 Å away) move about 0.05 Å outwards.", "That near the conduction-band bottom, and at so high a charge, (−1/−2) may not lie in the gap at all, given the error of the correction for the cell's size.", "The remaining notes are on the crystal's structure and ground state.", "At its size, the gap in r²SCAN+rVV10 is typically 20 to 40% too narrow, by our tests, and can be under half the real one."]}, "run_times": {"this_property": ["Our DFT code, r²SCAN DFPT permittivity and Born charges with their ground state (3 atoms, 338 k-points, further k-points of its own for the field's response): 16 s on 4 vCPUs (AMD EPYC).", "Our DFT code, RPA@r²SCAN dielectric matrix at one q-point with its ground state (3 atoms, 16 k-points, 519 empty bands, 150 eV screening cutoff): 6 s on 4 vCPUs (AMD EPYC).", "Our DFT code, DD-RSH-CAM single point (3 atoms, 432 k-points): 16 s on 16 vCPUs (AMD EPYC).", "Our DFT code, DD-RSH-CAM's screened stand-in single point with band energies (3 atoms, 432 k-points, bands at 3 k-points): 47 s on 16 vCPUs (AMD EPYC).", "Our DFT code, r²SCAN single point, 2 runs (3 atoms): 3 s (196 k-points) and 4 s (722 k-points) on 4 vCPUs (AMD EPYC).", "Our DFT code, r²SCAN single point with band energies, 3 runs (3 atoms): from 4 s (196 k-points, bands at 37 k-points) to 6 s (432 k-points, bands at 4 k-points) on 4 vCPUs (AMD EPYC), summing to 16 s.", "Our DFT code, HSE06 single point with band energies (3 atoms, 432 k-points, bands at 3 k-points): 39 s on 16 vCPUs (AMD EPYC).", "Our DFT code, r²SCAN DFPT Γ-point phonons, permittivity and Born charges with their ground state (3 atoms, 338 k-points, further k-points of its own for the field's response): 28 s on 4 vCPUs (AMD EPYC).", "pydefect, finite-size charge corrections, 18 runs: 2 to 4 s each on 4 vCPUs (AMD EPYC), summing to 43 s.", "Its runs, timed or not, include those on the perfect crystal, and the semilocal search for the defect's structures."]}}